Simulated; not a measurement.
{"material": "amorphous Sc₀.₉B₀.₁O₁.₅ on GaN", "family": "amorphous insulators on GaN and silicon carbide", "design": {"channel": "GaN", "host": "Sc", "guest": "B", "share": 0.1, "nitrogen": 0}, "what": "one cell of amorphous Sc₀.₉B₀.₁O₁.₅", "formula": "Sc38B4O63", "method": "Quenched from the melt with the learned potential PET-MAD, which also gave the vibrations, and relaxed with its cell in r²SCAN (our DFT code). The gap with vibrations is from one snapshot, so its difference from the gap at rest is noisy. A gap is at Γ. It passes over one filled level for every 20 anions, and up to as many empty ones that are spread over fewer than ten atoms. The number of empty levels that are passed over is 0 in r²SCAN, 0 in HSE06, and in dielectric-dependent PBE0 0 at rest and 2 in the snapshot. So those four gaps may not all end on the same level. With no empty level passed over in each, and the same filled ones, the gaps would be 4.42, 5.69, 6.36 and 5.80 eV. Our DFT code is version 0.2.0, and VASP is version 6.6.1, in our patched build r10. PET-MAD gives forces in two ways, as the gradient of its energy and by a quicker direct prediction, which needn't agree with it. This cell was quenched with the gradient, and the glasses in the method's own check against measurements with the direct forces. The optical permittivity is from r²SCAN in VASP.", "check_against_measurements": {"summary": "Barriers for holes were compared with 18 photoemission values from three groups, mostly of simple oxides on GaN. A change of insulator within one group's values was 0.63 eV off, against 1.03 eV for predicting no change, but among the metal oxides alone it was hardly better than predicting no change. Barriers for electrons failed the same check (1.6 eV off, no better than no change), and oxynitrides, the interface's own dipole and the other properties are unchecked.", "properties": {"barrier for holes": {"bar": "missed, with an error in a change of 0.63 eV, where 0.5 was allowed and predicting no change gives 1.03", "least_change_taken_as_resolved": "0.65 eV"}}, "failed": {"barrier for electrons": "an error in a change of 1.63 eV, against a bar of 0.50 and 1.60 for predicting no change"}}, "known_limit": "Against 12 measured cases on GaN and SiC, ten of this method's conduction edges were within about 0.8 eV, as often high as low. MgO's was about 3 eV too low, and that of an oxide of Al and Ti 1.5 eV too high. So a change in the barrier for electrons between insulators was no better than predicting none.", "caveats": ["By our own rule, a cell is partly crystallised if its cations' strongest Bragg peak is over half a perfect crystal's. Glassy ones have 0.15 to 0.4 of it, and some lie between.", "The hybrid's gaps of these glasses can miss those of real films by about 2 eV either way. Silica's is 9.9 eV against a measured 8.9 (Afanas'ev and Stesmans, 2000), and MgO's barriers on GaN are 2.3 eV for holes and 0.1 for electrons, against a measured 1.2 and 2.8 (Supardan and colleagues, 2019)."], "quench_ps": 13.8, "partly_crystallised": false, "density_g_cm3": 3.65, "optical_permittivity_zz": 4.151, "gap_ev": {"r2scan": 4.421, "hse06": 5.685, "dielectric_dependent_pbe0": 6.361, "dielectric_dependent_pbe0_with_vibrations": 6.193}, "cations": {"B": {"anions_around": 3.5, "median_bond_angstrom": 1.462}, "Sc": {"anions_around": 6.053, "median_bond_angstrom": 2.111}}, "largest_force_left_ev_angstrom": 0.031, "structure_from_learned_potential": {"lattice_angstrom": [[10.901, 0.0, 0.0], [0.0, 10.901, 0.0], [0.0, 0.0, 10.901]], "sites_fractional": [["O", 0.7335, 0.6433, 0.5223], ["Sc", 0.5908, 0.9961, 0.5526], ["O", 0.05, 0.14, 0.8883], ["O", 0.5204, 0.9877, 0.7416], ["O", 0.4649, 0.9983, 0.9848], ["O", 0.1058, 0.1128, 0.1425], ["Sc", 0.8065, 0.2536, 0.6233], ["Sc", 0.3276, 0.4605, 0.5071], ["Sc", 0.4719, 0.7829, 0.9975], ["Sc", 0.6785, 0.3046, 0.2052], ["Sc", 0.2534, 0.7229, 0.4075], ["Sc", 0.0151, 0.6739, 0.5192], ["Sc", 0.663, 0.0089, 0.9178], ["O", 0.186, 0.9354, 0.8904], ["O", 0.957, 0.8131, 0.6306], ["O", 0.3226, 0.1572, 0.9746], ["Sc", 0.6293, 0.3537, 0.8751], ["O", 0.8256, 0.6542, 0.0834], ["O", 0.2011, 0.6829, 0.8265], ["Sc", 0.4105, 0.9644, 0.3175], ["O", 0.6562, 0.8411, 0.0211], ["O", 0.4529, 0.0967, 0.4644], ["Sc", 0.3415, 0.335, 0.7608], ["B", 0.3989, 0.0878, 0.0484], ["O", 0.5818, 0.9102, 0.3791], ["O", 0.0888, 0.3275, 0.3009], ["O", 0.7865, 0.6559, 0.7863], ["O", 0.635, 0.6115, 0.3104], ["O", 0.2822, 0.153, 0.7141], ["Sc", 0.1252, 0.5192, 0.7713], ["Sc", 0.909, 0.4838, 0.0619], ["Sc", 0.0337, 0.4055, 0.4678], ["O", 0.1743, 0.3496, 0.8386], ["Sc", 0.9503, 0.2172, 0.2303], ["O", 0.1744, 0.5378, 0.4244], ["O", 0.9775, 0.2992, 0.0579], ["O", 0.2959, 0.7385, 0.0569], ["O", 0.7914, 0.4085, 0.9394], ["Sc", 0.1155, 0.8329, 0.7475], ["O", 0.3426, 0.3153, 0.3792], ["Sc", 0.4389, 0.4635, 0.0512], ["O", 0.7055, 0.392, 0.707], ["Sc", 0.1147, 0.71, 0.9969], ["Sc", 0.2605, 0.2212, 0.2455], ["O", 0.06, 0.7998, 0.3801], ["Sc", 0.1119, 0.9598, 0.2678], ["O", 0.9852, 0.8146, 0.8926], ["B", 0.2626, 0.9139, 0.5762], ["O", 0.931, 0.3088, 0.7616], ["O", 0.9982, 0.5253, 0.6356], ["B", 0.5612, 0.8589, 0.7443], ["O", 0.0039, 0.5486, 0.9059], ["O", 0.8623, 0.3516, 0.4802], ["Sc", 0.9479, 0.7207, 0.2381], ["O", 0.4627, 0.7997, 0.1935], ["O", 0.1824, 0.7187, 0.5898], ["O", 0.1566, 0.9827, 0.5746], ["O", 0.4111, 0.6326, 0.5048], ["O", 0.9453, 0.119, 0.6252], ["O", 0.5365, 0.616, 0.0453], ["Sc", 0.151, 0.2534, 0.9965], ["O", 0.1562, 0.305, 0.5667], ["O", 0.8453, 0.0286, 0.9681], ["O", 0.6908, 0.1839, 0.8663], ["O", 0.0631, 0.591, 0.1415], ["O", 0.3346, 0.881, 0.4788], ["Sc", 0.9639, 0.9752, 0.523], ["Sc", 0.1819, 0.4937, 0.2369], ["Sc", 0.8739, 0.2165, 0.9183], ["Sc", 0.6598, 0.7124, 0.1639], ["O", 0.78, 0.9355, 0.5112], ["O", 0.7671, 0.1457, 0.2259], ["Sc", 0.5384, 0.2611, 0.4748], ["Sc", 0.852, 0.4875, 0.7716], ["O", 0.044, 0.8491, 0.1265], ["Sc", 0.7703, 0.7746, 0.6428], ["O", 0.2657, 0.3755, 0.1162], ["Sc", 0.7649, 0.9797, 0.3251], ["O", 0.3136, 0.6315, 0.2483], ["O", 0.4816, 0.7755, 0.8114], ["O", 0.2672, 0.8472, 0.2553], ["Sc", 0.8066, 0.7648, 0.9265], ["Sc", 0.577, 0.7146, 0.4472], ["O", 0.8288, 0.4027, 0.2191], ["Sc", 0.341, 0.017, 0.8251], ["O", 0.2352, 0.0801, 0.3573], ["O", 0.5669, 0.3418, 0.0688], ["O", 0.9361, 0.5796, 0.3749], ["O", 0.4032, 0.1016, 0.1735], ["O", 0.4519, 0.416, 0.875], ["O", 0.6683, 0.1609, 0.5519], ["Sc", 0.2846, 0.1713, 0.5182], ["O", 0.3033, 0.8813, 0.6919], ["O", 0.9558, 0.0421, 0.3451], ["O", 0.2966, 0.5062, 0.6862], ["Sc", 0.7658, 0.4996, 0.3921], ["Sc", 0.0268, 0.9788, 0.9854], ["B", 0.3351, 0.7504, 0.1839], ["O", 0.5763, 0.8123, 0.6178], ["O", 0.6962, 0.8746, 0.7913], ["O", 0.796, 0.8211, 0.2552], ["Sc", 0.3495, 0.6897, 0.6891], ["O", 0.6226, 0.3692, 0.3631], ["O", 0.4227, 0.3219, 0.5975], ["Sc", 0.0816, 0.2058, 0.7169]]}, "structure_after_r2scan": {"lattice_angstrom": [[10.435, -0.331, 0.358], [-0.331, 10.671, -0.394], [0.358, -0.394, 11.312]], "sites_fractional": [["O", 0.7254, 0.6037, 0.543], ["Sc", 0.5408, 0.9867, 0.5468], ["O", 0.0621, 0.1345, 0.8805], ["O", 0.505, 0.0076, 0.7257], ["O", 0.502, 0.012, 0.9816], ["O", 0.0872, 0.1053, 0.152], ["Sc", 0.7887, 0.1746, 0.6795], ["Sc", 0.3333, 0.4702, 0.4913], ["Sc", 0.4942, 0.7784, 0.9874], ["Sc", 0.6333, 0.264, 0.2138], ["Sc", 0.2701, 0.7324, 0.4084], ["Sc", 0.0167, 0.6638, 0.5089], ["Sc", 0.7071, 0.9966, 0.9455], ["O", 0.1824, 0.9175, 0.921], ["O", 0.9527, 0.7947, 0.6403], ["O", 0.3284, 0.14, 0.032], ["Sc", 0.6313, 0.3298, 0.8888], ["O", 0.8215, 0.6411, 0.1059], ["O", 0.1842, 0.6939, 0.8113], ["Sc", 0.4286, 0.9765, 0.3031], ["O", 0.6879, 0.8293, 0.015], ["O", 0.4741, 0.1192, 0.4472], ["Sc", 0.3549, 0.3645, 0.7441], ["B", 0.4386, 0.0916, 0.065], ["O", 0.5741, 0.8924, 0.3835], ["O", 0.0664, 0.3235, 0.293], ["O", 0.7637, 0.6261, 0.7763], ["O", 0.6497, 0.6173, 0.3116], ["O", 0.2965, 0.1828, 0.7874], ["Sc", 0.0966, 0.5214, 0.7668], ["Sc", 0.9119, 0.4796, 0.0641], ["Sc", 0.0242, 0.3828, 0.4694], ["O", 0.1734, 0.3786, 0.8316], ["Sc", 0.9264, 0.2173, 0.1957], ["O", 0.1684, 0.5402, 0.4226], ["O", 0.0115, 0.3181, 0.0451], ["O", 0.3101, 0.73, 0.0578], ["O", 0.7966, 0.3986, 0.9399], ["Sc", 0.0889, 0.8367, 0.7658], ["O", 0.3138, 0.3335, 0.353], ["Sc", 0.4449, 0.4656, 0.0582], ["O", 0.6614, 0.3312, 0.6936], ["Sc", 0.1325, 0.7244, 0.9999], ["Sc", 0.24, 0.2258, 0.2163], ["O", 0.0597, 0.8088, 0.3902], ["Sc", 0.1088, 0.9611, 0.2723], ["O", 0.9378, 0.8483, 0.8948], ["B", 0.2583, 0.9581, 0.5826], ["O", 0.9339, 0.2963, 0.7385], ["O", 0.9887, 0.519, 0.6194], ["B", 0.5438, 0.8822, 0.7467], ["O", 0.9902, 0.589, 0.9184], ["O", 0.825, 0.363, 0.4931], ["Sc", 0.9426, 0.7193, 0.2395], ["O", 0.4781, 0.8144, 0.1751], ["O", 0.1845, 0.7307, 0.5783], ["O", 0.1773, 0.0483, 0.5615], ["O", 0.416, 0.6477, 0.4853], ["O", 0.9389, 0.0633, 0.6631], ["O", 0.5568, 0.6177, 0.035], ["Sc", 0.1921, 0.264, 0.9584], ["O", 0.152, 0.3006, 0.561], ["O", 0.8541, 0.0925, 0.0304], ["O", 0.721, 0.1618, 0.8527], ["O", 0.0703, 0.5955, 0.1391], ["O", 0.3436, 0.9094, 0.4955], ["Sc", 0.9626, 0.9427, 0.5233], ["Sc", 0.1686, 0.4963, 0.2378], ["Sc", 0.8993, 0.237, 0.9149], ["Sc", 0.6595, 0.7296, 0.175], ["O", 0.7781, 0.8672, 0.508], ["O", 0.7511, 0.1367, 0.2597], ["Sc", 0.601, 0.2702, 0.5117], ["Sc", 0.7929, 0.4777, 0.6549], ["O", 0.0466, 0.8476, 0.1283], ["Sc", 0.7576, 0.7678, 0.6651], ["O", 0.2648, 0.3808, 0.1088], ["Sc", 0.7661, 0.9898, 0.3583], ["O", 0.3273, 0.6314, 0.2407], ["O", 0.4426, 0.8161, 0.8205], ["O", 0.2768, 0.8455, 0.2599], ["Sc", 0.8216, 0.6964, 0.9326], ["Sc", 0.6075, 0.7198, 0.4564], ["O", 0.8089, 0.3752, 0.2033], ["Sc", 0.3442, 0.0162, 0.8484], ["O", 0.2577, 0.0824, 0.3214], ["O", 0.5639, 0.3312, 0.068], ["O", 0.9357, 0.577, 0.3592], ["O", 0.4788, 0.1123, 0.1787], ["O", 0.4537, 0.4092, 0.8848], ["O", 0.6969, 0.1092, 0.5325], ["Sc", 0.2975, 0.1955, 0.4702], ["O", 0.2601, 0.9232, 0.6972], ["O", 0.9587, 0.0369, 0.3758], ["O", 0.2974, 0.5249, 0.6716], ["Sc", 0.7609, 0.4834, 0.3658], ["Sc", 0.023, 0.9902, 0.0069], ["B", 0.3456, 0.7499, 0.181], ["O", 0.5485, 0.8043, 0.6297], ["O", 0.6729, 0.8897, 0.7897], ["O", 0.8012, 0.84, 0.2529], ["Sc", 0.3413, 0.7142, 0.6728], ["O", 0.6004, 0.3594, 0.3666], ["O", 0.4207, 0.3286, 0.571], ["Sc", 0.0916, 0.1863, 0.7039]]}, "run_times": ["r²SCAN and HSE06 on the channel's crystal in our DFT code (4 atoms): 11 s on 16 vCPUs (Intel Xeon).", "melt and quench of the insulator on the channel with PET-MAD, 10 runs (292 atoms): 685 to 6,775 s each on 16 vCPUs (AMD EPYC, Intel Xeon).", "r²SCAN relaxation of the stack in our DFT code, 10 runs (382 atoms): 369 to 1,511 s each on 16 vCPUs (AMD EPYC, Intel Xeon).", "melt, quench and vibrations of the glass with PET-MAD, on its energy's gradient, 6 runs (105 atoms): 2,030 to 2,257 s each on 4 vCPUs (Intel Xeon).", "r²SCAN relaxation of the glass in our DFT code, 6 runs (105 atoms): 123 to 347 s each on 16 vCPUs (AMD EPYC).", "levels of the glass in our DFT code, once with HSE06 and twice with dielectric-dependent PBE0, 6 runs (105 atoms): 211 to 444 s each on 16 vCPUs (AMD EPYC, Intel Xeon)."]}